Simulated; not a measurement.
{"formula": "Ca2CuSi2", "space_group": "C2/m", "property": "electric field gradients and quadrupole couplings", "method": {"name": "r²SCAN", "program": "dft", "known_error": "In our tests on 74 crystals, 83 quadrupole couplings of various elements lay typically 10% from the measured ones, and within 25% four times in five, though small ones can be far off."}, "notes": ["The gradients are for atoms at rest. Vzz is the tensor's principal value of largest size. A coupling is the size of eQVzz/h, for the isotope's tabulated quadrupole moment Q (Stone, IAEA, INDC(NDS)-0833, 2021). A site's number counts its element's sites in the structure's order."], "caution": "Some of these results are doubtful; see the notes after them.", "structure": {"cell": {"a": 10.398, "b": 4.311, "c": 10.436, "beta": 119.3}, "sites": [["Ca", "4i", 0.0165, 0, 0.3302], ["Ca", "4i", 0.1934, 0, 0.1087], ["Cu", "4i", 0.2692, 0, 0.6457], ["Si", "4i", 0.3644, 0, 0.4418], ["Si", "4i", 0.4938, 0, 0.1129]], "relaxed_in": "r²SCAN", "starting_structure": "a calculated one from the Open Quantum Materials Database"}, "values": {"sites": {"Ca1": {"Vzz_1e21_V_per_m2": 1.49, "asymmetry": 0.12, "isotope": "43Ca", "quadrupole_coupling_size_MHz": 1.47, "highest_NQR_line_MHz": 0.315}, "Ca2": {"Vzz_1e21_V_per_m2": 1.13, "asymmetry": 0.34, "isotope": "43Ca", "quadrupole_coupling_size_MHz": 1.12, "highest_NQR_line_MHz": 0.236}, "Cu": {"Vzz_1e21_V_per_m2": 3.31, "asymmetry": 0.05, "Vzz_axis": "towards a neighbouring Si", "isotope": "63Cu", "quadrupole_coupling_size_MHz": 17.6, "highest_NQR_line_MHz": 8.81}, "Si1": {"Vzz_1e21_V_per_m2": 2.77, "asymmetry": 0.39}, "Si2": {"Vzz_1e21_V_per_m2": 2.06, "asymmetry": 0.15}}}, "ground_state": {"method": "r²SCAN", "program": "dft", "energy_above_hull_meV_per_atom": 10, "magnetic_order": "none"}, "notes_on_the_results": {"notes": ["By Löwdin's projections, Cu's d orbitals hold 9.70 electrons, and dxy + dx²−y² − (dxz + dyz)/2 − dz² is −0.02, with z along the axis of Vzz. These counts move charge from anions to cations, so they compare only between sites with like neighbours, and to about 0.03 electron. A positive imbalance makes Vzz more positive, but uneven p orbitals, which aren't counted, often outweigh it.", "At Ca1, Ca2, Si1 and Si2, a coarser mesh of k-points may change the gradient by up to a quarter, or by 0.04 × 10²¹ V/m² where it is small."]}, "run_times": {"this_property": ["r²SCAN single point with electric field gradients, 2 runs (10 atoms): 17 s (960 k-points) and 31 s (2,304 k-points) on 16 vCPUs (AMD EPYC).", "r²SCAN single point (10 atoms, 480 k-points): 13 s on 16 vCPUs (AMD EPYC).", "Together these used 16 vCPU-minutes."]}}